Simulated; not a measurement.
{"formula": "Ca2VO4", "space_group": "I-42d", "property": "orbital make-up of the electronic states", "method": {"name": "r²SCAN+U (U = 1 eV on V), with Löwdin's projections of the states", "program": "our DFT code", "known_error": "In our tests on eleven compounds of Cr to Ni, VASP's U, which acts on other orbitals than our DFT code's, gave the d states 1 to 9 points more of the valence edge, in one made the lowest empty state another band's, and moved the d states' centre up by up to 0.4 eV and the anion's p down by up to 0.6 in the five where those were compared, while another choice of orbitals often changes a share by 10 to 60% of itself."}, "notes": ["Our DFT code projects the states on free atoms' orbitals, made orthogonal by Löwdin's method, and our own script averages over energy, so counts and shares are approximate.", "A shell's centre is the mean energy of the middle 80% of its filled states, over all its element's atoms, and its marks are the means around their 10% and 90% points. Its count includes its share of the bonds, so a formally empty shell has one too.", "What a shell has below the lowest energy that is counted, as in the 2s bands of N, O and F, is left out, so its count can be short.", "Energies are from the valence-band top, and states are counted down to −12 eV. A shell may have gaps between its marks, so its centre is a mean and needn't be a level. Weight in a distant band can pull a mark far out, and the centre too.", "The U lowers the filled states of the shell that it acts on and raises the empty ones, so these figures depend on its size.", "The shares of the highest filled and the lowest empty state are means over any states that are degenerate with them. Those within 0.3 eV can differ, since a flatter band nearby can outweigh that state.", "The rest of the states lies in shells that aren't named, such as most elements' outer s, or in no orbital, as between the atoms. Most metals' empty p shells aren't projected on, so their neighbours' counts and shares take in part of that weight.", "The empty d shell of Ca is projected on for the shares, and not for the counts.", "The d shell of Ca is wide enough to take in part of the neighbours' states, so its weight in the filled states can be too high.", "The remaining notes are on the crystal's structure and ground state.", "r²SCAN+U can choose the wrong magnetic order, or give one to a crystal that really has none.", "A U can give moments to a compound with one d electron that really has none, as it does the metal SrVO₃, and VO₂, whose ions really pair."], "caution": "The crystal's structure or ground state is in some doubt; see the notes after the results.", "values": {"filled_shells": {"V 3d": {"electrons_per_atom": 3.0, "centre_eV": -4.11, "lower_mark_eV": -5.4, "upper_mark_eV": -0.1}, "O 2p": {"electrons_per_atom": 5.1, "centre_eV": -4.08, "lower_mark_eV": -5.2, "upper_mark_eV": -3.0}}, "shares_within_0.3_eV_of_the_valence_band_top_percent": {"V 3d": 63, "O 2p": 30, "Ca 3d": 3, "the rest": 5}, "shares_within_0.3_eV_of_the_conduction_band_bottom_percent": {"V 3d": 70, "O 2p": 20, "Ca 3d": 7, "the rest": 4}, "shares_of_the_highest_filled_state_percent": {"V 3d": 60, "O 2p": 33, "Ca 3d": 1, "the rest": 6}, "shares_of_the_lowest_empty_state_percent": {"V 3d": 69, "O 2p": 14, "Ca 3d": 14, "the rest": 3}}, "structure": {"cell": {"a": 7.751, "c": 6.94}, "sites": [["Ca", "8d", 0.2878, 0.25, 0.125], ["V", "4a", 0, 0, 0], ["O", "16e", 0.0411, 0.2053, 0.888]], "relaxed_in": "r²SCAN+U (U = 1 eV on V)", "starting_structure": "a calculated one from the Alexandria database"}, "ground_state": {"method": "r²SCAN+U", "program": "our DFT code", "energy_above_hull_meV_per_atom": 56, "magnetic_order": "antiferromagnetic"}, "notes_on_the_results": {"notes": ["The remaining notes are on the crystal's structure and ground state.", "Another structure of this formula, one built by analogy with a form of Ca₂MnO₄, in space group I4_1/acd, lies 44 meV per atom below the crystal.", "The electrons with a U may settle in several states, and this is the lowest that a search found in this cell."]}, "run_times": {"this_property": ["Our DFT code, r²SCAN+U single point with density of states, 2 runs (14 atoms, 5×5×5 k-mesh, 11×11×11 k-mesh for the density of states, spin-polarised): 54 to 58 s each on 16 vCPUs (AMD EPYC).", "Of these, the runs added for the analysis of the shells (methods run: r²SCAN+U) used 14 vCPU-minutes.", "Of these, the runs added for the analysis of the band edges (methods run: r²SCAN+U) used 15 vCPU-minutes.", "A calculation may also rest on runs that weren't added for it."]}}